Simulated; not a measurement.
{"formula": "KUNb6Cl18", "space_group": "R3", "property": "magnetic ordering temperature, exchange couplings and magnons", "method": {"name": "r²SCAN+U (U = 1 eV on uranium) fit to collinear orders' energies, with a classical Monte Carlo", "program": "The DFT code and UppASD 6.0.2", "known_error": "Our tests had too few crystals with such spins to give its error."}, "notes": ["These values belong to the calculated collinear order, which may well not be the real one, and another order would have others.", "The couplings are from the energies of collinear orders, with the relaxed crystal held. 6 runs were made, in cells of up to 52 atoms. The k-meshes have 18 to 25 points.", "The remaining notes are on the crystal's structure and ground state.", "The ground state's moments on uranium are the spins alone, without the orbital moments that spin–orbit coupling brings. The real moments on uranium, and their order, may be quite different, or they may vanish.", "In our tests on UO₂, CeO₂ and CeF₃, the gap in r²SCAN+U was about 1 to 3 eV too narrow (against the measured gaps in Chen and Kaltsoyannis, J. Phys. Chem. C 126, 11426, 2022; Lukens et al., Chemical Science, 2023; and Itoh et al., Journal of Luminescence, 2009).", "With spin–orbit coupling a gap in r²SCAN+U is usually too narrow, so it needn't be nearer the real one than the gap without.", "r²SCAN+U can choose the wrong magnetic order, or give one to a crystal that really has none."], "caution": "Some of these results are doubtful; see the notes after them.", "values": {"curie_temperature_K": null}, "structure": {"cell": {"a": 9.435, "c": 25.912}, "sites": [["K", "3a", 0, 0, 0.0012], ["U", "3a", 0, 0, 0.2789], ["Nb", "9b", 0.0367, 0.1938, 0.8257], ["Nb", "9b", 0.1771, 0.7042, 0.4008], ["Cl", "9b", 0.0284, 0.2532, 0.2185], ["Cl", "9b", 0.0438, 0.2289, 0.6713], ["Cl", "9b", 0.0627, 0.2532, 0.4469], ["Cl", "9b", 0.1093, 0.7014, 0.0079], ["Cl", "9b", 0.1432, 0.7285, 0.7794], ["Cl", "9b", 0.1489, 0.7103, 0.5554]], "relaxed_in": "r²SCAN+U (U = 1 eV on uranium)", "starting_structure": "a guess, made by putting other elements into another crystal's structure, and relaxing or resizing it with learned potentials"}, "ground_state": {"method": "r²SCAN+U", "program": "dft", "energy_above_hull_meV_per_atom": 0, "magnetic_order": "ferromagnetic", "kind_of_order_is_decided_in_this_method": false}, "notes_on_the_results": {"notes": ["The fit is too poor for any of the figures below to be given as a value. Such a misfit comes from couplings of more than two spins, from orbitals that are filled differently in different orders, or from longer couplings than could be fitted.", "They are fitted to E = −Σ J e·e over pairs of unit vectors, so a positive J favours parallel spins. There are 2 couplings, out to 10.2 Å, which take in those of longer bonds. Of the couplings, 1 is too small to tell from none, and taken as none. The fit misses the energies by 0.00 meV per spin, where those energies span 0.02 meV per spin. The spins are U 3.0 μB, by the orders' net moments. Spin–orbit coupling is left out, and the functional describes the f moments of U badly, so what follows may be far from the truth.", "No coupling reaches 0.01 meV, so its spins are as good as free, and there are no values.", "The remaining notes are on the crystal's structure and ground state.", "The magnetic order is undecided, since the lowest states are too close to rank with confidence. The spins lie 9.4 Å or more apart and hardly couple, so they would be paramagnetic at all but the lowest temperatures."]}, "run_times": {"this_property": ["r²SCAN+U single point, 6 runs (52 atoms, spin-polarised): from 4.2 min (25 k-points) to 12 min (18 k-points) on 16 vCPUs (Intel Xeon), summing to 48 min."]}}